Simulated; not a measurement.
{"formula": "MnTiO3", "space_group": "R-3", "property": "relaxed structure and ground state", "method": {"name": "AM05", "program": "VASP 6.6.1", "in_general": "The crystal is relaxed with density functional theory in VASP, a plane-wave PAW code, using AM05, a GGA functional, with spin. DFT starts from a learned potential's guess (PET-MAD or PET-OMat) where that lies near the starting structure, and from the starting structure too where the guess goes far. A few collinear magnetic orders are tried wherever a moment survives, and the relaxation keeps the starting symmetry unless such an order lowers it. All this is at 0 K, for perfectly ordered crystals, without zero-point energy, spin–orbit coupling, a Hubbard U or long-range dispersion forces. VASP gives the energies, forces and stresses, and our own optimiser moves the atoms and the cell, with the stress corrected for the finite cutoff."}, "values": {"volume_Å3_per_atom": 10.5, "density_g_per_cm3": 4.77, "band_gap_eV": 1.17, "least_direct_gap_eV": 1.28, "magnetic_order": "antiferromagnetic", "net_spin_moment_μB_per_formula_unit": 0.0, "largest_atomic_spin_moment_μB": 3.83}, "structure": {"cell": {"a": 5.076, "c": 14.119}, "sites": [["Mn", "6c", 0, 0, 0.1437], ["Ti", "6c", 0, 0, 0.353], ["O", "18f", 0.016, 0.3707, 0.9214]], "relaxed_in": "AM05", "starting_structure": "a measured one from the Crystallography Open Database", "before_relaxation": {"space_group": "R-3", "cell": {"a": 5.139, "c": 14.286}, "sites": [["Mn", "6c", 0, 0, 0.1398], ["Ti", "6c", 0, 0, 0.3522], ["O", "18f", 0.0133, 0.3759, 0.9241]]}}, "measured": ["Measured at an unlisted temperature: a = 5.139 Å and c = 14.286 Å (Liferovich and Mitchell, Physics and Chemistry of Minerals, 2005; COD 9007384). The relaxed volume is 3.6% smaller. In the measured cell, the relaxed fractional coordinates put every atom within 0.06 Å of its measured place."], "notes_on_the_results": {"notes": ["Relaxed MnTiO₃: space group R-3, 10 atoms in the primitive cell, 10.50 Å³ per atom, 4.77 g/cm³", "Neighbours: Mn has 6 O (3 at 2.06 and 3 at 2.21 Å) [MnO₆ octahedron, angles 75 to 102°]. Ti has 6 O (3 at 1.88 and 3 at 2.09 Å) [TiO₆ octahedron, uneven bonds, angles 81 to 102°]. O has 2 Ti at 1.88 and 2.09 Å and 2 Mn at 2.06 and 2.21 Å. The shortest Mn–Ti distance is 2.95 Å, Ti–Ti 2.98 Å and Mn–Mn 3.00 Å.", "Elemental O couldn't be calculated in AM05, so there is no formation energy.", "Magnetism: antiferromagnetic, with no net moment. Spins are opposed in all of the Mn–Mn pairs at 3.00 Å and in all at 4.06 Å. The spins form alternating (012) layers, 1.6 to 2.1 Å apart. The moments within atomic spheres, whose radii are about 0.4 of each atom's shortest bond and so grow with it, are Mn ±3.83 μB.", "This is the lowest state found from eight collinear starts. On the structure relaxed from parallel spins, rougher runs with fewer k-points give the states these energies in meV per Mn, by the share of Mn–Mn pairs that are opposed: this order (all at 3.04 Å and all at 3.95 Å), −79; all at 3.04 Å and none at 3.95 Å, −74; 2/3 at 3.04 Å and none at 3.95 Å, −64; 2/3 at 3.04 Å and all at 3.95 Å, −58; parallel, 0. With each relaxed and with the full k-points, this state lies 87 meV per Mn below parallel spins. The list leaves out further states, from −43 up.", "Band gap (AM05): 1.17 eV, indirect, from a point near k = (0.42, −0.04, 0.76) to the zone-boundary point k = (0, 0.5, 1). The least direct gap is 1.28 eV, at a point near k = (0.49, −0.09, 0.69). Here k is in the reciprocal axes of the conventional cell."]}, "run_times": {"this_calculation": ["VASP, AM05 single point, 7 runs (10 atoms, spin-polarised): from 29 s (50 k-points, light settings) to 1.9 min (6×6×6 k-mesh) on 16 vCPUs, summing to 7.3 min.", "VASP, AM05 single point, 6 runs (20 atoms, spin-polarised, light settings): from 61 s (49 k-points) to 2.9 min (64 k-points) on 32 vCPUs, summing to 12 min.", "The learned potential PET-OMat, finite-difference Hessian to precondition DFT's relaxation, 3 runs (10 atoms): 9 to 12 s each on 4 vCPUs (Intel Xeon), summing to 31 s.", "VASP, AM05 relaxation, 3 runs (10 atoms, spin-polarised): from 2.5 min (98 k-points, 3 steps) to 3.2 min (50 k-points, 4 steps) on 16 vCPUs, summing to 8.5 min.", "VASP, AM05 single point with band energies (10 atoms, 6×6×6 k-mesh, bands at 173 k-points, spin-polarised): 5.0 min on 16 vCPUs (AMD EPYC).", "Together these used 12 vCPU-hours."]}}